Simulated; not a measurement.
{"formula": "YTiSbO6", "space_group": "P-31c", "property": "lattice thermal conductivity", "of": {"temperature_K": 300}, "method": {"name": "the phonons' Boltzmann equation with three-phonon, four-phonon and isotope scattering, and wave-like tunnelling between branches, on forces from r²SCAN", "program": "The DFT code, phono3py 4.13 and FourPhonon 1.3, with our own scripts for the force constants", "known_error": "In our test of r²SCAN near 300 K on 44 crystals that are bonded in three dimensions, it lay typically 13% above single crystals' measured values and 50% above polycrystals', and one in ten was off by a factor of 2."}, "notes": ["The crystal is taken as perfectly ordered, and any mixing of its elements on one kind of site, as in a solid solution, would usually lower the conductivity, and greatly if their masses differ widely.", "The conductivity is a mean over directions, for the perfect lattice as it is at 0 K, whether or not that survives to this temperature.", "The force constants were fitted to the forces in 78 randomly displaced supercells, with Born charges found by perturbation theory with r²SCAN.", "The strongest bonds set the cubic forces' share, which says little of a loosely held atom.", "The carriers' medians are weighted by the heat that each mode carries, and that of the free path needn't be the product of the other two. These medians follow whichever modes still carry the heat, so more scattering can raise them.", "Branches are counted from the lowest at each wavevector.", "The phonons' mesh has 405 wavevectors, and a listed mode's share of the heat is that of all its equivalent wavevectors together. The modes nearest Γ also stand for the longer waves that the mesh misses, so their shares, and those of the lowest frequencies, depend on the mesh.", "Tunnelling between branches is in the conductivity, and is left out of the shares of the heat and of the medians.", "Wavevectors q are in the reciprocal axes of the conventional cell.", "The values leave out spin–orbit coupling.", "The remaining notes are on the crystal's structure and ground state.", "In a wide-gap oxide of Ti, V, Nb, Ta, Mo or W, the gap in r²SCAN is typically 0 to 15% below the measured edge of absorption, by our tests."], "values": {"conductivity_W_per_m_K": 8.1, "conductivity_by_axis_W_per_m_K": {"a": 8.6, "b": 8.6, "c": 7.0}, "isotopically_pure_conductivity_W_per_m_K": 8.1, "conductivity_in_100_nm_grains_W_per_m_K": 5.3, "conductivity_by_axis_within_one_100_nm_grain_W_per_m_K": {"a": 5.6, "b": 5.6, "c": 4.7}, "frequency_below_which_heat_is_carried_in_100_nm_grains_cm-1": {"50%": 86, "90%": 231}, "percent_of_heat_by_the_lowest_three_branches_in_100_nm_grains": 57, "lattice_thermal_diffusivity_mm2_per_s": 3.3, "isochoric_heat_capacity_MJ_per_m3_K": 2.47, "heat_carriers": {"median_free_path_nm": 39, "median_speed_km_per_s": 3.2, "median_lifetime_ps": 11, "percent_of_heat_capacity_that_carries_half_the_heat": 0.89}, "frequency_below_which_heat_is_carried_cm-1": {"50%": 72, "90%": 180}, "percent_of_heat_by_frequency_cm-1": {"0 to 50": 25, "50 to 100": 48, "100 to 150": 14, "150 to 200": 5, "200 to 250": 3, "250 to 300": 1, "over 300": 4}, "percent_of_heat_by_branch": {"1": 27, "2": 21, "3": 22, "4": 5, "5": 7, "6": 3, "7 to 54": 16}, "modes_that_carry_the_most_heat": [{"branch": 3, "at": "q = (1/9, 0, 0)", "equivalent_wavevectors": 6, "frequency_cm-1": 63, "speed_km_per_s": 7.4, "lifetime_ps": 22, "percent_of_heat": 7.9}, {"branch": 1, "at": "q = (1/9, 0, 1/5)", "equivalent_wavevectors": 12, "frequency_cm-1": 37, "speed_km_per_s": 3.4, "lifetime_ps": 58, "percent_of_heat": 7.6}, {"branch": 3, "at": "q = (1/9, 0, 1/5)", "equivalent_wavevectors": 12, "frequency_cm-1": 75, "speed_km_per_s": 6.7, "lifetime_ps": 11, "percent_of_heat": 5.2}, {"branch": 2, "at": "q = (1/9, 0, 1/5)", "equivalent_wavevectors": 12, "frequency_cm-1": 40, "speed_km_per_s": 4.1, "lifetime_ps": 26, "percent_of_heat": 4.8}, {"branch": 3, "at": "q = (0, 0, 1/5)", "equivalent_wavevectors": 2, "frequency_cm-1": 40, "speed_km_per_s": 5.8, "lifetime_ps": 64, "percent_of_heat": 4.2}, {"branch": 1, "at": "q = (1/9, 0, 0)", "equivalent_wavevectors": 6, "frequency_cm-1": 27, "speed_km_per_s": 3.2, "lifetime_ps": 60, "percent_of_heat": 4.1}, {"branch": 2, "at": "q = (1/9, 0, 0)", "equivalent_wavevectors": 6, "frequency_cm-1": 36, "speed_km_per_s": 4.3, "lifetime_ps": 21, "percent_of_heat": 2.6}, {"branch": 1, "at": "q = (1/9, 0, 2/5)", "equivalent_wavevectors": 12, "frequency_cm-1": 51, "speed_km_per_s": 3.0, "lifetime_ps": 24, "percent_of_heat": 1.8}], "heat_capacity_weighted_anharmonic_linewidth_percent_of_frequency": 1.7, "cubic_forces_at_classical_thermal_displacements_percent_of_harmonic": 14, "four_phonon_percent_of_heat_carrying_phonons_scattering": 3, "tunnelling_percent_of_conductivity": 5}, "structure": {"cell": {"a": 5.17, "c": 9.718}, "sites": [["Y", "2b", 0, 0, 0], ["Ti", "2c", "1/3", "2/3", 0.25], ["Sb", "2d", "2/3", "1/3", 0.25], ["O", "12i", 0.002, 0.3626, 0.1392]], "relaxed_in": "r²SCAN", "starting_structure": "a calculated one from the Alexandria database"}, "ground_state": {"method": "r²SCAN", "program": "dft", "energy_above_hull_meV_per_atom": 20, "magnetic_order": "none"}, "notes_on_the_results": {"notes": ["The conductivity would be 3% higher without four-phonon scattering, and 1% higher in the relaxation-time approximation.", "Our own correction for the longest sound waves, which phono3py's mesh samples poorly, gives 15% of the conductivity.", "The grains' walls are taken to scatter every phonon. The conductivity in grains includes 0.43 W/(m K) of tunnelling, which was calculated again with the walls' scattering added to the modes' widths. The values by axis within one grain include tunnelling.", "Tunnelling isn't calculated again for the mean values without four-phonon scattering and with one isotope of each element, but is held at 0.44 W/(m K).", "By the fitted force constants, the lowest optical mode at Γ is 108 cm⁻¹, moving the atoms mostly perpendicular to c, with 51% of its kinetic energy on Sb, 32% on O and 18% on Ti; and the lowest mode of the waves that double the cell, at M, is 55 cm⁻¹, with 54% of its kinetic energy on Y, 19% on Sb, 15% on Ti and 11% on O. A mode can be low because its atoms are heavy, so these shares needn't show which atom is held most loosely.", "A separate calculation of its harmonic spectrum, by frozen waves, found no imaginary mode at its own wavevectors."]}, "run_times": {"this_property": ["Drawing of randomly displaced supercells: 2 s on 4 vCPUs (AMD EPYC).", "r²SCAN single point, 76 runs: from 6 s (54 atoms, 2×2×2 k-mesh) to 32 s (90 atoms, 2×2×2 k-mesh) on 16 vCPUs, summing to 16 min.", "r²SCAN single point, 6 runs (54 atoms, 6 k-points): 18 to 21 s each on 4 vCPUs (AMD EPYC), summing to 1.9 min.", "r²SCAN DFPT permittivity and Born charges with their ground state (18 atoms, 48 k-points, further k-points of its own for the field's response): 14 s on 16 vCPUs (AMD EPYC).", "phono3py and FourPhonon, phonon Boltzmann transport with three-phonon scattering and randomly sampled four-phonon processes, after a fit of force constants to given forces (18 atoms, 405 three-phonon q-points): 3.9 min on 16 vCPUs (AMD EPYC).", "Together these used 5.4 vCPU-hours."]}}